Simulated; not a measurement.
{"formula": "HfNbGeC", "space_group": "P-3m1", "property": "orbital make-up of the electronic states", "method": {"name": "r²SCAN, with Löwdin's projections of the states", "program": "our DFT code", "known_error": "In our tests on 61 crystals, our DFT code and VASP agreed within 0.05 eV on a centre and 1 point on a share nine times in ten, but another choice of orbitals often changes a share by 10 to 60% of itself, and typically moves a centre by 0.1 eV, or by 0.3 for an early metal's d and 0.7 for a metal's p."}, "notes": ["Our DFT code projects the states on free atoms' orbitals, made orthogonal by Löwdin's method, and our own script averages over energy, so counts and shares are approximate.", "A shell's centre is the mean energy of the middle 80% of its filled states, over all its element's atoms, and its marks are the means around their 10% and 90% points. Its count includes its share of the bonds, so a formally empty shell has one too.", "Energies are from the Fermi level, and states are counted down to −17 eV. A shell may have gaps between its marks, so its centre is a mean and needn't be a level. Weight in a distant band can pull a mark far out, and the centre too.", "Densities of states are of both spins, and are converged to about 5%, except beside narrow peaks and in dips. Those at the Fermi level are averaged over about 0.1 eV, so beside a steep edge they take in its tail.", "The rest of the states lies in shells that aren't named, such as most elements' outer s, or in no orbital, as between the atoms. Most metals' empty p shells aren't projected on, so their neighbours' counts and shares take in part of that weight.", "These states are calculated without spin–orbit coupling, which would split Hf 5d."], "values": {"filled_shells": {"Hf 5d": {"electrons_per_atom": 3.0, "centre_eV": null, "lower_mark_eV": null, "upper_mark_eV": -0.7}, "Nb 4d": {"electrons_per_atom": 4.1, "centre_eV": -3.23, "lower_mark_eV": null, "upper_mark_eV": -0.5}, "Ge 4s": {"electrons_per_atom": 1.4, "centre_eV": -8.84, "lower_mark_eV": -10.5, "upper_mark_eV": -5.2}, "Ge 4p": {"electrons_per_atom": 2.8, "centre_eV": -3.06, "lower_mark_eV": -6.4, "upper_mark_eV": -1.1}, "C 2p": {"electrons_per_atom": 3.2, "centre_eV": -4.13, "lower_mark_eV": -5.7, "upper_mark_eV": -2.6}}, "states_at_the_fermi_level_per_eV_per_atom": 0.35, "mean_states_per_eV_per_atom_in_ranges_from_the_fermi_level": {"−1.5 to 0 eV": 0.35, "−0.3 to 0 eV": 0.38, "0 to 0.3 eV": 0.32, "0 to 1.5 eV": 0.37}, "shares_at_the_fermi_level_percent": {"Nb 4d": 40, "Hf 5d": 29, "Ge 4p": 21, "C 2p": 5, "Ge 4s": 2, "the rest": 3}, "states_at_the_fermi_level_per_eV_per_atom_of_its_element": {"Hf 5d": 0.41, "Nb 4d": 0.56, "Ge 4s": 0.024, "Ge 4p": 0.3, "C 2p": 0.077}}, "structure": {"cell": {"a": 3.27, "c": 13.025}, "sites": [["Hf", "2d", "1/3", "2/3", 0.0972], ["Nb", "2d", "1/3", "2/3", 0.4116], ["Ge", "2d", "1/3", "2/3", 0.7417], ["C", "1a", 0, 0, 0], ["C", "1b", 0, 0, 0.5]], "relaxed_in": "r²SCAN", "starting_structure": "a calculated one from the Open Quantum Materials Database"}, "ground_state": {"method": "r²SCAN", "program": "our DFT code", "energy_above_hull_meV_per_atom": 55, "magnetic_order": "none"}, "notes_on_the_results": {"notes": ["Part of Hf 5d lies far down, among the s bands, which pull its lower mark down to −9.1 eV, and can pull its centre too, which comes out at −3.35 eV, so neither is given as a value.", "Part of Nb 4d lies far down, among the s bands, which pull its lower mark down to −8.1 eV, so that isn't given as a value.", "Within 1.5 eV of the Fermi level the density of states, per eV and atom and averaged over about 0.1 eV, is highest (0.48) at −0.65 eV. Within 1.5 eV of the Fermi level it is lowest (0.23) at −1.20 eV."]}, "run_times": {"this_property": ["Our DFT code, r²SCAN single point with density of states (8 atoms, 507 k-points, 2,645-point k-mesh for the density of states): 15 s on 16 vCPUs (AMD EPYC)."]}}